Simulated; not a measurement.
{"material": "amorphous Hf₅₉Al₄₁ oxynitride with 24% N", "family": "amorphous high-κ oxides", "design": {"base": "Al", "second": "Hf", "second_percent": 59, "third": null, "third_percent": 0, "fourth": null, "fourth_percent": 0, "nitrogen": 24}, "nominal_atomic_percent": {"Al": 15.75, "Hf": 22.67, "N": 14.78, "O": 46.8}, "method": "One cell of this glass, which learned potentials quenched from the melt and DFT then relaxed. One cell's values scatter about the glass's. Springs kept the hot anions from pairing. So fast a quench leaves more disorder than a real glass has, and the composition may really crystallise or unmix. VASP then calculated the cells in r²SCAN+rVV10 at one k-point, without spin. A cell counts as relaxed if no force is over 0.15 eV/Å. A learned potential proposes how the ions follow a strain or a field, and directions in which it slides are pinned. That can leave one cell's modulus a fifth too high. The moduli are Voigt's averages, an upper bound. Neighbours are counted within 1.32 times the cation's usual distance to its three nearest anions, and their means are over the cations. The mean bond length averages each kind of bond's median. The formation energy is from the elements' crystals and molecules, whose runs had their own cutoff and k-meshes, with no correction. The electrons' responses are plain r²SCAN's. The spectrum is of independent electrons on a finer mesh, with the empty bands raised by HSE06's shift. Tauc's line is fitted where α is 30,000 to 200,000 per cm, and no gap is given where it ends well below the cells' lowest transitions. The index is at 633 nm, from ε∞ in a finite field, with that spectrum's dispersion.", "check_against_measurements": {"summary": "Against measurements on dense films and bulk glasses of oxides and oxynitrides, this method's mean error, and its root-mean-square error in a change, were: density 1% low and 5% (45 cases); Young's modulus 18% low and 21% (29 cases); index 1% high and 3% (34 cases); dielectric constant κ 3% low and 37% (76 cases); Tauc gap 13% low and 23% (31 cases, and 1 with no value). Over amorphous materials of all sorts, they were 1% high and 2% for 50 bond lengths, and 1% high and 13% for 53 coordination numbers. No formation energy or thermal conductivity was compared.", "properties": {"density": {"bar": "met", "least_change_taken_as_resolved": "12%"}, "Young's modulus": {"bar": "missed, with an error in a change of 21% (23% among films), against a bar of 11% and 64% for predicting no change", "least_change_taken_as_resolved": "26%"}, "refractive index": {"bar": "missed, with an error in a change of 4.1% among films, against a bar of 3.5% and 19% for predicting no change", "least_change_taken_as_resolved": "7%"}, "dielectric constant κ": {"bar": "missed, with an error in a change of 37% (45% among films), against a bar of 15% and 90% for predicting no change", "least_change_taken_as_resolved": "57%"}, "Tauc gap": {"bar": "missed, with an error in a change of 23%, against a bar of 9% and 39% for predicting no change", "least_change_taken_as_resolved": "26%"}, "mean bond length": {"bar": "missed, with an error in a change of 2.7% among films, against a bar of 2% and 22% for predicting no change", "least_change_taken_as_resolved": "4%"}, "mean coordination number": {"bar": "missed, with an error in a change of 13% (15% among films), against a bar of 10% and 69% for predicting no change", "least_change_taken_as_resolved": "17%"}}}, "atoms_in_the_cell": {"Al": 16, "Hf": 22, "N": 14, "O": 47}, "density_g_per_cm3": 7.556, "youngs_modulus_gpa": 170.789, "mean_coordination": 5.5, "mean_bond_length_angstrom": 2.019, "formation_energy_ev_per_atom": -3.031, "static_dielectric_constant": 16.132, "refractive_index": 2.106, "tauc_gap_ev": 4.192, "bulk_modulus_gpa": 135.063, "shear_modulus_gpa": 66.236, "electronic_dielectric_constant": 4.274, "hse06_gap_between_levels_at_gamma_ev": 4.174, "failures": [], "structure_from_the_learned_potential": {"cubic_cell_side_angstrom": 10.544, "positions_angstrom": {"Al": [[9.169, 8.13, 7.854], [6.87, 0.012, 7.914], [9.316, 7.008, 5.127], [2.964, 9.461, 3.872], [3.081, 2.846, 5.341], [5.559, 7.25, 2.774], [9.598, 4.973, 7.71], [4.547, 2.615, 8.331], [0.428, 9.056, 5.472], [0.566, 6.505, 9.993], [1.331, 9.11, 8.592], [0.315, 2.58, 6.506], [6.56, 7.83, 5.898], [2.233, 4.842, 8.22], [5.487, 7.283, 10.295], [7.852, 3.27, 9.189]], "Hf": [[3.85, 10.502, 9.408], [8.984, 4.355, 4.163], [8.354, 9.146, 3.11], [4.328, 0.052, 6.351], [0.506, 1.491, 3.687], [8.421, 1.748, 1.694], [6.327, 4.055, 0.982], [7.312, 2.603, 6.317], [10.463, 3.823, 0.37], [1.361, 5.361, 5.471], [6.091, 10.125, 1.064], [5.177, 4.875, 5.081], [8.272, 6.598, 1.271], [3.757, 7.564, 7.125], [9.552, 0.824, 8.975], [3.114, 5.169, 2.123], [5.424, 1.453, 3.459], [3.097, 8.319, 0.987], [5.807, 5.157, 8.268], [0.361, 10.117, 1.2], [3.074, 2.095, 1.032], [0.435, 7.014, 2.595]], "N": [[10.12, 5.824, 0.868], [9.801, 5.326, 5.82], [3.011, 9.518, 7.855], [4.687, 0.938, 1.557], [7.876, 1.662, 8.052], [9.599, 0.302, 2.744], [1.315, 2.862, 4.98], [5.252, 0.791, 8.212], [8.297, 3.54, 0.516], [5.988, 3.517, 9.531], [9.076, 6.339, 3.385], [4.87, 9.003, 10.375], [9.628, 8.394, 1.627], [5.429, 6.454, 6.372]], "O": [[1.679, 1.084, 2.212], [6.852, 8.214, 1.637], [1.732, 7.782, 9.689], [1.322, 4.961, 9.677], [3.265, 1.96, 9.614], [1.566, 5.392, 3.475], [7.633, 0.518, 0.24], [6.922, 6.266, 10.083], [7.128, 4.165, 4.811], [4.444, 5.962, 3.54], [2.167, 6.379, 7.199], [4.315, 3.724, 1.379], [2.337, 10.137, 0.263], [6.21, 1.19, 5.437], [5.579, 3.59, 6.819], [4.649, 6.807, 8.828], [0.035, 9.743, 9.676], [9.31, 8.898, 4.85], [8.297, 9.581, 8.374], [4.224, 8.67, 2.694], [7.816, 4.535, 7.769], [3.884, 0.402, 4.338], [1.341, 10.296, 4.699], [6.951, 0.088, 2.891], [6.782, 2.702, 2.491], [6.662, 7.948, 4.148], [6.004, 9.291, 6.782], [2.015, 6.613, 1.297], [10.213, 1.533, 0.306], [6.697, 5.67, 2.182], [9.833, 6.611, 8.619], [3.832, 4.3, 8.402], [9.715, 3.554, 8.957], [1.672, 8.856, 2.512], [0.917, 4.119, 7.256], [3.251, 4.587, 5.734], [4.355, 3.071, 4.099], [1.769, 3.664, 1.392], [0.703, 7.378, 4.852], [3.524, 8.664, 5.414], [0.202, 8.788, 7.209], [8.195, 7.432, 6.54], [9.257, 2.616, 5.574], [3.501, 1.891, 6.745], [0.289, 1.216, 7.588], [4.516, 6.652, 1.104], [9.812, 3.049, 2.771]]}}, "structure_relaxed_by_dft": {"cubic_cell_side_angstrom": 10.526, "positions_angstrom": {"Al": [[9.152, 8.111, 7.854], [6.85, 0.007, 7.88], [9.293, 6.991, 5.126], [2.964, 9.438, 3.848], [3.076, 2.853, 5.322], [5.552, 7.238, 2.777], [9.587, 4.945, 7.704], [4.535, 2.619, 8.3], [0.444, 9.034, 5.475], [0.568, 6.49, 9.991], [1.325, 9.104, 8.581], [0.317, 2.57, 6.491], [6.547, 7.813, 5.893], [2.219, 4.833, 8.209], [5.484, 7.262, 10.28], [7.82, 3.255, 9.176]], "Hf": [[3.856, 10.504, 9.392], [8.97, 4.342, 4.147], [8.346, 9.14, 3.111], [4.29, 0.046, 6.327], [0.509, 1.482, 3.695], [8.395, 1.741, 1.716], [6.303, 4.062, 0.971], [7.299, 2.606, 6.303], [10.439, 3.803, 0.388], [1.359, 5.357, 5.469], [6.109, 10.104, 1.039], [5.172, 4.865, 5.066], [8.269, 6.576, 1.293], [3.754, 7.557, 7.123], [9.527, 0.851, 8.972], [3.109, 5.154, 2.12], [5.421, 1.448, 3.447], [3.096, 8.306, 0.97], [5.792, 5.152, 8.255], [0.362, 10.103, 1.197], [3.067, 2.085, 1.025], [0.447, 7.005, 2.604]], "N": [[10.115, 5.808, 0.894], [9.777, 5.311, 5.815], [3.004, 9.505, 7.845], [4.704, 0.94, 1.52], [7.846, 1.649, 8.031], [9.584, 0.302, 2.75], [1.306, 2.889, 4.965], [5.236, 0.804, 8.169], [8.267, 3.526, 0.511], [5.963, 3.492, 9.5], [9.051, 6.329, 3.382], [4.869, 8.982, 10.349], [9.623, 8.386, 1.622], [5.412, 6.436, 6.365]], "O": [[1.693, 1.073, 2.224], [6.853, 8.198, 1.639], [1.722, 7.781, 9.693], [1.305, 4.939, 9.665], [3.248, 1.967, 9.59], [1.577, 5.39, 3.472], [7.662, 0.523, 0.223], [6.899, 6.214, 10.081], [7.123, 4.178, 4.812], [4.428, 5.965, 3.54], [2.163, 6.373, 7.195], [4.309, 3.708, 1.383], [2.335, 10.129, 0.262], [6.222, 1.184, 5.403], [5.56, 3.579, 6.793], [4.641, 6.801, 8.817], [0.029, 9.742, 9.65], [9.312, 8.874, 4.837], [8.269, 9.56, 8.362], [4.229, 8.65, 2.686], [7.803, 4.51, 7.751], [3.871, 0.405, 4.307], [1.339, 10.287, 4.7], [6.958, 0.119, 2.86], [6.778, 2.729, 2.513], [6.645, 7.944, 4.144], [5.963, 9.263, 6.77], [2.017, 6.606, 1.298], [10.213, 1.531, 0.328], [6.672, 5.668, 2.2], [9.808, 6.587, 8.621], [3.822, 4.308, 8.378], [9.692, 3.5, 8.947], [1.683, 8.847, 2.511], [0.9, 4.111, 7.251], [3.245, 4.586, 5.722], [4.344, 3.07, 4.075], [1.767, 3.653, 1.397], [0.709, 7.358, 4.846], [3.49, 8.651, 5.401], [0.2, 8.752, 7.204], [8.178, 7.422, 6.531], [9.246, 2.603, 5.546], [3.486, 1.891, 6.719], [0.281, 1.192, 7.55], [4.51, 6.632, 1.099], [9.804, 3.047, 2.743]]}}, "run_times": ["melt and quench on the learned potential PET-MAD-S 1.6 (with VASP's single points, to correct its pressure), 6 runs (99 to 101 atoms): 4,730 to 13,164 s each on 4 vCPUs (AMD EPYC, Intel Xeon).", "r²SCAN+rVV10 relaxation in VASP, 6 runs (99 to 101 atoms): 284 to 522 s each on 16 vCPUs (AMD EPYC, Intel Xeon).", "r²SCAN response to a field in VASP, 4 runs (99 to 101 atoms): 1,007 to 1,410 s each on 16 vCPUs (AMD EPYC, Intel Xeon).", "r²SCAN+rVV10 force constants in VASP, 4 runs (99 to 101 atoms): 442 to 802 s each on 16 vCPUs (AMD EPYC, Intel Xeon).", "r²SCAN+rVV10 elastic constants in VASP, 6 runs (99 to 101 atoms): 790 to 1,364 s each on 16 vCPUs (AMD EPYC, Intel Xeon).", "HSE06 levels in VASP, 4 runs (99 to 101 atoms): 143 to 249 s each on 16 vCPUs (AMD EPYC, Intel Xeon).", "r²SCAN optical spectrum in VASP, 4 runs (99 to 101 atoms): 590 to 1,070 s each on 16 vCPUs (AMD EPYC, Intel Xeon)."]}